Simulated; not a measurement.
{"formula": "AsPSe3", "space_group": "Ima2", "property": "relaxed structure and formation energy", "method": {"name": "r²SCAN+rVV10", "program": "dft", "known_error": "On crystals of molecules or chains in our tests, it missed measured formation enthalpies by 0.07 eV per atom and volumes by 3% on average. Its competing phases and elements may have used any of our builds. Put on one zero, their energies agreed within 0.13 meV per atom in nine of ten, but about one magnetic run in fifty ended in another state."}, "notes": ["The hull is built from a list of measured and predicted phases of these elements, in the same method. Most of those were relaxed by a learned potential and then loosely by DFT, which in a few left the potential's cell as it was.", "A label such as Se1 counts that element's sites, in the structure's order.", "Our list of phases has no other structure of this formula, so none was compared.", "The gap in r²SCAN+rVV10 is typically 20 to 30% too narrow, by our tests."], "structure": {"cell": {"a": 14.064, "b": 8.856, "c": 6.199}, "sites": [["As", "4b", 0.25, 0.0866, 0], ["P", "4b", 0.25, 0.067, 0.484], ["Se", "4b", 0.25, 0.6306, 0.7531], ["Se", "8c", 0.1307, 0.0323, 0.7299]], "relaxed_in": "r²SCAN+rVV10", "before_relaxation": {"source": "a calculated one from the Alexandria database", "space_group": "Ima2", "cell": {"a": 14.891, "b": 9.544, "c": 6.303}, "sites": [["As", "4b", 0.25, 0.0867, 0], ["P", "4b", 0.25, 0.0701, 0.4886], ["Se", "4b", 0.25, 0.6129, 0.7561], ["Se", "8c", 0.1367, 0.0314, 0.732]]}}, "values": {"formation_energy_eV_per_atom": 0.075, "energy_above_hull_meV_per_atom": 177, "cohesive_energy_eV_per_atom": 2.87, "band_gap_eV": 1.35, "gap_is_direct": false, "least_direct_gap_eV": 1.6, "density_g_per_cm3": 2.95, "volume_Å3_per_atom": 38.6, "magnetic_order": "none", "dimensions_of_bonding": 1, "is_polar": true, "nearest_neighbours_Å": {"P–Se": 2.26, "As–Se": 2.42}, "neighbours": {"As": "3 Se (2 at 2.42 and 1 at 2.48 Å) [distorted AsSe₃ trigonal pyramid]", "P": "3 Se (1 at 2.26 and 2 at 2.29 Å)", "Se1": "1 P at 2.26 Å and 1 As at 2.48 Å (P–Se–As 78°)", "Se2": "1 P at 2.29 Å and 1 As at 2.42 Å (P–Se–As 86°)"}, "lowest_mixture_of_other_formulas": [{"formula": "As2Se3", "space_group": "P2_1/c", "share_of_atoms": 0.5, "formation_energy_eV_per_atom": -0.137, "structure_is_from": "the Materials Project"}, {"formula": "P2Se3", "space_group": "P2_1/c", "share_of_atoms": 0.5, "formation_energy_eV_per_atom": -0.069, "structure_is_by_analogy": true}], "energy_above_that_mixture_meV_per_atom": 177}, "notes_on_the_results": {"notes": ["DFT reaches this structure both by itself and after a learned potential has taken the relaxation's first steps. No distortion of lower symmetry was looked for, except any that an order of spins or orbitals brings, so the crystal may be unstable against one.", "Through its 3 Se, As shares an edge with 1 P, and a corner with 1 P. Through its 3 Se, P shares an edge with 1 As, and a corner with 1 As.", "The strongest bonds, judged by their lengths, form chains, and the shortest contact between those is As–P at 3.07 Å.", "The formation energy is relative to grey As, black P (measured enthalpies usually start from red P or else from white P, which lies higher) and trigonal Se.", "No moments survive from a start with parallel spins.", "The band gap is indirect, from a point near k = (0.45, 0.28, 0) to a point near k = (0, 0, 0.52). The least direct gap lies at a point near k = (0, 0, 0.44). Here k is in the reciprocal axes of the conventional cell."]}, "run_times": {"relaxation_and_ground_state": ["The learned potential PET-MAD, first guess at the structure, which DFT may not use (10 atoms): 15 s on 4 vCPUs (AMD EPYC).", "r²SCAN+rVV10 single point, 2 runs (10 atoms, 24 k-points, spin-polarised): 21 to 23 s each on 4 vCPUs (AMD EPYC).", "r²SCAN+rVV10 relaxation, 4 runs (10 atoms): from 13 s (24 k-points, 2 steps) to 43 s (24 k-points, 10 steps) on 4 vCPUs (AMD EPYC), summing to 1.8 min.", "r²SCAN+rVV10 relaxation (10 atoms, 120 k-points, 2 steps): 12 s on 16 vCPUs (AMD EPYC).", "r²SCAN+rVV10 single point with band energies, 2 runs (10 atoms, 24 k-points): 13 s (bands at 60 k-points) and 14 s (bands at 43 k-points) on 16 vCPUs (AMD EPYC).", "r²SCAN+rVV10 single point with band energies (10 atoms, 24 k-points, bands at 21 k-points): 19 s on 4 vCPUs (AMD EPYC).", "Together these used 23 vCPU-minutes."]}}